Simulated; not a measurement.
{"material": "WSi₂ on ZnO(10-10)", "family": "contacts to zinc oxide and gallium oxide", "design": {"semiconductor": "ZnO", "face": "(10-10)", "contact": "WSi2"}, "name": "WSi₂ on ZnO(10-10)", "semiconductor": "ZnO", "semiconductor_face": "(10-10)", "contact": "WSi2", "contact_structure": "MoSi₂ type", "contact_space_group": "I4/mmm", "spin": "none, so any magnetic order is left out", "terminating_element": null, "segregated_element": null, "method": "Periodic cells of alternating semiconductor and contact, each with two interfaces and its own orientation of the contact, which takes the strain. The learned potential PET-MAD chose each cell's endings and arrangement. Our DFT code then relaxed all but the semiconductor's middle in r²SCAN (PAW, 480 eV). A barrier joins r²SCAN's Fermi level to the bulk's HSE06 band edges through the electrostatic potential in that middle, with spin–orbit coupling in the valence edge. It and the interface energy are means of the cell's two interfaces. The interface energy is against the bulk semiconductor and the strained contact, whose strain energy is the learned potential's, at the chemical potentials given, which are in the middle of any range that is left free, and against the pure element for any added atoms. That with no reservoir has each cell at the potentials that favour it least, of those that the two crystals allow. A relaxation has settled once its forces are under 0.12 eV/Å and the next step promises under 0.03 eV, or once they are under 0.35 eV/Å and two steps have gained under 0.03 eV.", "check_against_measurements": {"summary": "This method failed its comparison with measurements on such contacts. Against published electron barriers of 28 contacts on ZnO and β-Ga₂O₃, it was 0.57 eV off (root mean square), and 0.28 eV too low on average. The difference between two contacts was 0.75 eV off, which is worse than the 0.25 eV of predicting none, as it makes barriers vary with the metal far more than measured ones do. Compounds and interface energies are unchecked. That comparison came before the search was made to favour stoichiometric faces, and a rerun of most of its cases was still worse than predicting none. The calculated gaps of ZnO and β-Ga₂O₃ are only 2.50 and 4.19 eV, against a measured 3.35 (as quoted in Allen's thesis, University of Canterbury, 2008) and 4.88 (as quoted by Mock et al., Physical Review B 96, 245205, 2017), so hole barriers are probably too low. So these values are this method's, and aren't known to be a real contact's.", "properties": {}}, "notes": ["every interface is clean and at 0 K; the search lets the outer 3 to 4 Å of each crystal mix, which for a reactive metal can take up most or all of the contact, as that may be only 11 Å thick", "the search is short and can miss the lowest arrangement, and the barriers have no image lowering or band bending", "the k-mesh is shifted to leave out the zone's centre, so states at a band's very edge aren't sampled; a negative barrier means that the Fermi level lies in the band, and its size is rough", "VASP supplied the band edges' small steps from the k-mesh to the true extrema, and the spin–orbit shift", "in choosing the cells, any more or less O than a stoichiometric face has was priced at whichever end of the semiconductor's range of chemical potentials favours it least"], "caution": "Some of these results are doubtful; see the notes after them.", "electron_barrier_eV": -0.18, "hole_barrier_eV": 2.68, "hse06_band_gap_eV": 2.5, "interface_energy_J_per_m2": 1.8, "interface_energy_with_no_reservoir_J_per_m2": 1.87, "values_are": "means over the cells", "cells_without_a_result": 0, "barrier_standard_error_eV": 0.19, "barrier_standard_error_is": "from the 0.27 eV by which such a contact's cells usually scatter", "chemical_potentials_against_the_elements_eV": {"Zn": -1.64, "O": -1.64, "W": -0.47, "Si": -0.23}, "cells": [{"contact_face": "(101)", "contact_strains_percent": [3.7, -3.7], "area_angstrom2": 67.7, "formula": "O68Si44W20Zn68", "electron_barrier_eV": -0.22, "hole_barrier_eV": 2.72, "interface_energy_J_per_m2": 1.76, "rough_electron_barriers_at_the_semiconductors_upper_and_lower_faces_from_the_field_in_its_middle_eV": [-0.06, -0.39], "k_mesh": [4, 4, 1], "largest_force_eV_per_angstrom": 0.093, "relaxation_settled": true, "thickest_mixed_layer_angstrom": 0.0, "contact_atoms": 64, "contact_atoms_over_3.6_angstrom_from_the_semiconductors": 41, "structure_from_the_learned_potential": {"lattice_angstrom": [[6.478, 0.0, 0.0], [0.0, 10.451, 0.0], [2.068, -2.339, 37.101]], "species": ["Si", "Si", "Si", "Si", "Si", "W", "W", "W", "W", "W", "Si", "Si", "Si", "Si", "Si", "Si", "Si", "Si", "Zn", "O", "Zn", "O", "Zn", "Zn", "O", "O", "O", "O", "Zn", "Zn", "O", "O", "Zn", "Zn", "Zn", "Zn", "O", "O", "O", "Zn", "O", "Zn", "O", "O", "O", "O", "Zn", "Zn", "Zn", "Zn", "Zn", "O", "Zn", "O", "Zn", "O", "Zn", "O", "Zn", "O", "Zn", "O", "Zn", "O", "Zn", "O", "Zn", "O", "Zn", "O", "Zn", "O", "Zn", "O", "Zn", "O", "Zn", "O", "Zn", "O", "Zn", "O", "Zn", "O", "Zn", "O", "Zn", "O", "Zn", "O", "Zn", "O", "Zn", "O", "Zn", "O", "Zn", "O", "Zn", "O", "Zn", "O", "Zn", "O", "Zn", "O", "Zn", "O", "Zn", "O", "Zn", "O", "Zn", "O", "Zn", "Zn", "O", "O", "Zn", "Zn", "O", "O", "Zn", "Zn", "O", "O", "Zn", "O", "Zn", "O", "O", "O", "Zn", "Zn", "Zn", "O", "Zn", "O", "Zn", "Zn", "O", "O", "Zn", "O", "O", "Zn", "O", "O", "O", "Zn", "Zn", "Zn", "Zn", "O", "Si", "Si", "Si", "Si", "Si", "Si", "W", "W", "W", "W", "W", "Si", "Si", "Si", "Si", "Si", "Si", "Si", "Si", "Si", "Si", "W", "W", "W", "W", "W", "Si", "Si", "Si", "Si", "Si", "Si", "Si", "Si", "Si", "Si", "W", "W", "W", "W", "W", "Si", "Si", "Si", "Si", "Si"], "cartesian_positions_angstrom": [[3.986, 5.92, -14.648], [1.377, 7.988, -14.595], [0.064, 3.828, -14.524], [5.219, 10.094, -14.514], [2.619, 1.709, -14.415], [5.502, 7.66, -13.603], [4.102, 3.529, -13.594], [0.214, 1.483, -13.511], [1.577, 5.627, -13.487], [2.771, 9.756, -13.446], [0.275, 9.65, -12.614], [4.288, 1.072, -12.55], [5.866, 5.196, -12.498], [1.788, 3.23, -12.355], [3.739, 6.157, -12.274], [1.699, 7.761, -12.079], [4.199, 8.5, -11.785], [5.459, 2.885, -11.702], [1.692, 0.183, -10.743], [1.797, 3.248, -10.551], [1.489, 5.33, -10.476], [1.493, 7.94, -10.41], [4.902, 0.287, -10.265], [4.767, 5.276, -10.172], [4.607, 8.606, -10.151], [5.092, 3.174, -10.069], [3.137, 0.639, -9.418], [0.164, 0.586, -9.424], [6.307, 7.784, -9.347], [3.28, 2.607, -9.344], [6.421, 5.807, -9.29], [3.093, 5.704, -9.26], [0.34, 2.537, -9.234], [3.053, 7.669, -9.192], [3.218, 10.44, -7.524], [0.034, 10.42, -7.507], [6.434, 8.442, -7.532], [3.274, 3.185, -7.494], [3.182, 8.457, -7.459], [6.469, 5.196, -7.407], [0.092, 3.214, -7.459], [3.196, 5.158, -7.358], [4.868, 0.591, -6.613], [1.625, 0.596, -6.55], [4.835, 5.843, -6.536], [1.59, 5.855, -6.504], [4.824, 7.829, -6.523], [4.913, 2.571, -6.548], [1.554, 7.831, -6.508], [1.683, 2.563, -6.476], [4.858, 0.015, -4.68], [4.857, 8.482, -4.691], [4.858, 5.22, -4.641], [4.862, 3.235, -4.709], [1.62, 0.0, -4.646], [1.613, 8.476, -4.678], [1.617, 5.229, -4.624], [1.626, 3.252, -4.668], [3.239, 7.846, -3.74], [3.239, 5.866, -3.74], [3.239, 2.62, -3.74], [3.239, 0.64, -3.74], [6.478, 7.846, -3.74], [6.478, 5.866, -3.74], [6.478, 2.62, -3.74], [6.478, 0.64, -3.74], [6.478, 0.008, -1.87], [6.478, 8.479, -1.87], [6.478, 5.233, -1.87], [6.478, 3.253, -1.87], [3.239, 0.008, -1.87], [3.239, 8.479, -1.87], [3.239, 5.233, -1.87], [3.239, 3.253, -1.87], [4.858, 7.846, -0.935], [4.858, 5.866, -0.935], [4.858, 2.62, -0.935], [4.858, 0.64, -0.935], [1.619, 7.846, -0.935], [1.619, 5.866, -0.935], [1.619, 2.62, -0.935], [1.619, 0.64, -0.935], [1.619, 0.008, 0.935], [1.619, 8.479, 0.935], [1.619, 5.233, 0.935], [1.619, 3.253, 0.935], [4.858, 0.008, 0.935], [4.858, 8.479, 0.935], [4.858, 5.233, 0.935], [4.858, 3.253, 0.935], [6.478, 7.846, 1.87], [6.478, 5.866, 1.87], [6.478, 2.62, 1.87], [6.478, 0.64, 1.87], [3.239, 7.846, 1.87], [3.239, 5.866, 1.87], [3.239, 2.62, 1.87], [3.239, 0.64, 1.87], [3.239, 0.008, 3.74], [3.239, 8.479, 3.74], [3.239, 5.233, 3.74], [3.239, 3.253, 3.74], [6.478, 0.008, 3.74], [6.478, 8.479, 3.74], [6.478, 5.233, 3.74], [6.478, 3.253, 3.74], [1.618, 7.833, 4.616], [1.622, 5.854, 4.686], [1.617, 2.613, 4.66], [1.618, 0.635, 4.701], [4.86, 7.832, 4.612], [4.861, 5.853, 4.686], [4.858, 2.619, 4.667], [4.855, 0.641, 4.697], [4.894, 5.189, 6.52], [1.656, 5.189, 6.522], [4.887, 8.481, 6.477], [1.633, 8.474, 6.486], [4.824, 10.461, 6.55], [1.599, 10.455, 6.558], [1.586, 3.216, 6.569], [4.832, 3.214, 6.588], [3.266, 7.807, 7.302], [0.015, 7.815, 7.337], [0.038, 5.831, 7.478], [3.276, 5.824, 7.48], [3.198, 2.571, 7.486], [6.446, 0.619, 7.526], [6.453, 2.592, 7.506], [3.213, 0.6, 7.556], [3.295, 8.456, 9.159], [0.072, 8.482, 9.221], [0.106, 5.136, 9.296], [3.389, 5.144, 9.302], [6.382, 10.464, 9.373], [3.09, 3.175, 9.388], [3.159, 10.421, 9.426], [6.406, 3.18, 9.452], [1.668, 7.609, 9.896], [4.915, 7.83, 9.973], [5.011, 5.894, 10.24], [1.742, 5.664, 10.302], [4.731, 2.729, 10.351], [1.514, 0.585, 10.391], [4.784, 0.693, 10.415], [1.515, 2.528, 10.412], [1.995, 8.503, 11.561], [4.093, 3.895, 11.923], [4.762, 8.316, 11.96], [2.215, 4.801, 12.012], [5.43, 5.707, 12.132], [1.114, 10.271, 12.135], [4.695, 0.76, 12.331], [1.129, 2.9, 12.548], [3.206, 8.276, 12.564], [4.288, 3.921, 13.636], [5.581, 8.21, 13.692], [0.319, 1.963, 13.704], [1.674, 6.207, 13.875], [2.982, 10.338, 13.913], [1.924, 3.829, 14.706], [0.596, 10.093, 14.715], [5.795, 5.915, 14.712], [4.518, 1.704, 14.77], [3.192, 7.989, 14.877], [6.014, 3.522, 15.614], [2.077, 1.47, 15.648], [3.416, 5.581, 15.649], [4.703, 9.782, 15.711], [0.784, 7.715, 15.718], [3.584, 3.233, 16.624], [1.0, 5.312, 16.63], [6.17, 1.139, 16.648], [4.887, 7.388, 16.68], [2.254, 9.529, 16.69], [6.354, 9.212, 17.702], [2.464, 7.113, 17.708], [1.185, 2.936, 17.668], [3.767, 0.853, 17.695], [5.07, 5.023, 17.675], [1.371, 0.559, 18.654], [3.953, 8.922, 18.663], [2.678, 4.74, 18.63], [5.273, 2.644, 18.632], [0.08, 6.826, 18.657], [2.858, 2.344, 19.61], [5.426, 0.254, 19.64], [4.149, 6.529, 19.625], [0.269, 4.44, 19.608], [1.541, 8.619, 19.642], [5.618, 8.32, 20.652], [1.753, 6.234, 20.617], [0.461, 2.054, 20.606], [3.026, 10.42, 20.633], [4.349, 4.141, 20.616], [0.619, 10.135, 21.646], [3.216, 8.059, 21.622], [1.986, 3.834, 21.578], [4.516, 1.761, 21.621], [5.837, 5.956, 21.662]]}, "structure_relaxed_in_r2scan": {"lattice_angstrom": [[6.478, 0.0, 0.0], [0.0, 10.451, 0.0], [2.08, -2.021, 37.115]], "species": ["Si", "Si", "Si", "Si", "Si", "W", "W", "W", "W", "W", "Si", "Si", "Si", "Si", "Si", "Si", "Si", "Si", "Zn", "O", "Zn", "O", "Zn", "Zn", "O", "O", "O", "O", "Zn", "Zn", "O", "O", "Zn", "Zn", "Zn", "Zn", "O", "O", "O", "Zn", "O", "Zn", "O", "O", "O", "O", "Zn", "Zn", "Zn", "Zn", "Zn", "O", "Zn", "O", "Zn", "O", "Zn", "O", "Zn", "O", "Zn", "O", "Zn", "O", "Zn", "O", "Zn", "O", "Zn", "O", "Zn", "O", "Zn", "O", "Zn", "O", "Zn", "O", "Zn", "O", "Zn", "O", "Zn", "O", "Zn", "O", "Zn", "O", "Zn", "O", "Zn", "O", "Zn", "O", "Zn", "O", "Zn", "O", "Zn", "O", "Zn", "O", "Zn", "O", "Zn", "O", "Zn", "O", "Zn", "O", "Zn", "O", "Zn", "O", "Zn", "Zn", "O", "O", "Zn", "Zn", "O", "O", "Zn", "Zn", "O", "O", "Zn", "O", "Zn", "O", "O", "O", "Zn", "Zn", "Zn", "O", "Zn", "O", "Zn", "Zn", "O", "O", "Zn", "O", "O", "Zn", "O", "O", "O", "Zn", "Zn", "Zn", "Zn", "O", "Si", "Si", "Si", "Si", "Si", "Si", "W", "W", "W", "W", "W", "Si", "Si", "Si", "Si", "Si", "Si", "Si", "Si", "Si", "Si", "W", "W", "W", "W", "W", "Si", "Si", "Si", "Si", "Si", "Si", "Si", "Si", "Si", "Si", "W", "W", "W", "W", "W", "Si", "Si", "Si", "Si", "Si"], "cartesian_positions_angstrom": [[3.944, 5.836, -14.589], [1.358, 7.909, -14.575], [0.056, 3.761, -14.51], [5.185, 10.046, -14.554], [2.562, 1.65, -14.42], [5.473, 7.642, -13.643], [4.115, 3.434, -13.621], [0.187, 1.443, -13.456], [1.562, 5.596, -13.348], [2.798, 9.714, -13.5], [0.314, 9.546, -12.796], [4.225, 1.043, -12.584], [5.71, 5.178, -12.604], [1.799, 3.208, -12.354], [3.703, 6.294, -12.175], [1.776, 7.818, -12.004], [4.163, 8.517, -11.781], [5.365, 2.748, -11.656], [1.635, 0.127, -10.724], [1.794, 3.23, -10.54], [1.511, 5.354, -10.556], [1.507, 8.253, -10.343], [4.837, 0.392, -10.276], [4.783, 5.332, -10.209], [4.66, 8.746, -10.171], [5.098, 3.228, -10.051], [3.071, 0.673, -9.384], [0.114, 0.608, -9.414], [6.32, 7.853, -9.367], [3.275, 2.633, -9.349], [6.446, 5.877, -9.334], [3.093, 5.781, -9.265], [0.357, 2.552, -9.25], [3.088, 7.745, -9.216], [3.202, 10.461, -7.523], [0.022, 10.439, -7.52], [6.435, 8.461, -7.52], [3.27, 3.217, -7.496], [3.191, 8.478, -7.448], [6.482, 5.233, -7.469], [0.099, 3.243, -7.472], [3.199, 5.195, -7.397], [4.857, 0.62, -6.611], [1.607, 0.617, -6.538], [4.849, 5.853, -6.548], [1.591, 5.869, -6.508], [4.83, 7.837, -6.527], [4.917, 2.6, -6.567], [1.56, 7.842, -6.518], [1.682, 2.585, -6.484], [4.858, 0.023, -4.698], [4.857, 8.488, -4.681], [4.86, 5.225, -4.664], [4.863, 3.239, -4.705], [1.619, 0.002, -4.656], [1.614, 8.477, -4.671], [1.616, 5.234, -4.643], [1.626, 3.256, -4.66], [3.239, 7.846, -3.74], [3.239, 5.866, -3.74], [3.239, 2.62, -3.74], [3.239, 0.64, -3.74], [6.478, 7.846, -3.74], [6.478, 5.866, -3.74], [6.478, 2.62, -3.74], [6.478, 0.64, -3.74], [6.478, 0.008, -1.87], [6.478, 8.479, -1.87], [6.478, 5.233, -1.87], [6.478, 3.253, -1.87], [3.239, 0.008, -1.87], [3.239, 8.479, -1.87], [3.239, 5.233, -1.87], [3.239, 3.253, -1.87], [4.858, 7.846, -0.935], [4.858, 5.866, -0.935], [4.858, 2.62, -0.935], [4.858, 0.64, -0.935], [1.619, 7.846, -0.935], [1.619, 5.866, -0.935], [1.619, 2.62, -0.935], [1.619, 0.64, -0.935], [1.619, 0.008, 0.935], [1.619, 8.479, 0.935], [1.619, 5.233, 0.935], [1.619, 3.253, 0.935], [4.858, 0.008, 0.935], [4.858, 8.479, 0.935], [4.858, 5.233, 0.935], [4.858, 3.253, 0.935], [6.478, 7.846, 1.87], [6.478, 5.866, 1.87], [6.478, 2.62, 1.87], [6.478, 0.64, 1.87], [3.239, 7.846, 1.87], [3.239, 5.866, 1.87], [3.239, 2.62, 1.87], [3.239, 0.64, 1.87], [3.239, 0.008, 3.74], [3.239, 8.479, 3.74], [3.239, 5.233, 3.74], [3.239, 3.253, 3.74], [6.478, 0.008, 3.74], [6.478, 8.479, 3.74], [6.478, 5.233, 3.74], [6.478, 3.253, 3.74], [1.619, 7.835, 4.635], [1.624, 5.854, 4.691], [1.62, 2.617, 4.676], [1.621, 0.636, 4.696], [4.86, 7.832, 4.627], [4.859, 5.855, 4.689], [4.854, 2.621, 4.666], [4.856, 0.64, 4.682], [4.875, 5.222, 6.557], [1.659, 5.204, 6.554], [4.888, 8.486, 6.479], [1.648, 8.492, 6.486], [4.832, 10.466, 6.549], [1.63, 10.475, 6.58], [1.591, 3.23, 6.563], [4.806, 3.25, 6.54], [3.27, 7.818, 7.341], [0.028, 7.848, 7.359], [0.036, 5.868, 7.477], [3.263, 5.837, 7.542], [3.214, 2.608, 7.517], [6.455, 0.636, 7.496], [6.419, 2.613, 7.459], [3.246, 0.631, 7.558], [3.304, 8.5, 9.168], [0.097, 8.522, 9.224], [0.078, 5.181, 9.321], [3.351, 5.173, 9.427], [6.398, 10.511, 9.368], [3.117, 3.207, 9.397], [3.253, 10.478, 9.464], [6.302, 3.244, 9.316], [1.683, 7.642, 9.954], [4.934, 7.896, 9.988], [4.998, 5.975, 10.257], [1.683, 5.699, 10.391], [4.751, 2.767, 10.5], [1.57, 0.637, 10.293], [4.866, 0.745, 10.494], [1.445, 2.575, 10.228], [2.007, 8.64, 11.555], [4.009, 3.986, 11.946], [4.732, 8.51, 11.916], [1.885, 4.643, 12.146], [5.34, 5.793, 12.159], [1.189, 10.454, 12.084], [5.092, 0.531, 12.48], [0.624, 2.949, 12.023], [3.205, 8.4, 12.57], [4.198, 4.113, 13.647], [5.557, 8.393, 13.713], [0.375, 2.401, 13.623], [1.671, 6.369, 13.985], [2.955, 10.603, 13.966], [1.893, 4.085, 14.826], [0.528, 10.357, 14.617], [5.758, 6.147, 14.728], [4.49, 1.925, 14.788], [3.167, 8.212, 14.864], [5.974, 3.786, 15.643], [2.057, 1.714, 15.658], [3.428, 5.827, 15.697], [4.683, 10.026, 15.736], [0.752, 7.99, 15.692], [3.568, 3.482, 16.66], [0.967, 5.572, 16.675], [6.167, 1.393, 16.62], [4.869, 7.638, 16.682], [2.23, 9.773, 16.694], [6.347, 9.464, 17.683], [2.452, 7.371, 17.706], [1.169, 3.171, 17.691], [3.746, 1.098, 17.675], [5.058, 5.276, 17.697], [1.36, 0.81, 18.664], [3.943, 9.175, 18.669], [2.661, 4.99, 18.653], [5.264, 2.889, 18.657], [0.067, 7.081, 18.677], [2.837, 2.601, 19.62], [5.402, 0.506, 19.652], [4.122, 6.782, 19.629], [0.245, 4.685, 19.629], [1.528, 8.877, 19.637], [5.605, 8.578, 20.655], [1.731, 6.486, 20.63], [0.447, 2.297, 20.628], [3.0, 10.683, 20.662], [4.33, 4.39, 20.651], [0.612, 10.388, 21.653], [3.208, 8.302, 21.62], [1.955, 4.092, 21.606], [4.515, 2.014, 21.645], [5.814, 6.199, 21.666]]}}, {"contact_face": "(101)", "contact_strains_percent": [4.1, -4.0], "area_angstrom2": 67.7, "formula": "O72Si51W25Zn72", "electron_barrier_eV": -0.13, "hole_barrier_eV": 2.63, "interface_energy_J_per_m2": 1.84, "k_mesh": [4, 2, 1], "largest_force_eV_per_angstrom": 0.111, "relaxation_settled": true, "thickest_mixed_layer_angstrom": 0.4, "contact_atoms": 76, "contact_atoms_over_3.6_angstrom_from_the_semiconductors": 50, "structure_from_the_learned_potential": {"lattice_angstrom": [[-3.239, 5.226, 0.0], [-9.716, -5.226, 0.0], [2.302, 2.656, 41.115]], "species": ["Si", "Si", "Si", "Si", "Si", "Si", "Si", "Si", "Si", "Si", "W", "W", "W", "W", "W", "Si", "Si", "Si", "Si", "Si", "O", "O", "Zn", "Zn", "Zn", "O", "Zn", "O", "Zn", "O", "Zn", "O", "Zn", "O", "O", "Zn", "O", "O", "O", "Zn", "Zn", "Zn", "O", "Zn", "Zn", "O", "O", "Zn", "O", "Zn", "O", "Zn", "O", "O", "O", "O", "Zn", "Zn", "Zn", "Zn", "Zn", "O", "Zn", "O", "Zn", "O", "Zn", "O", "Zn", "O", "Zn", "O", "Zn", "O", "Zn", "O", "Zn", "O", "Zn", "O", "Zn", "O", "Zn", "O", "Zn", "O", "Zn", "O", "Zn", "O", "Zn", "O", "Zn", "O", "Zn", "O", "Zn", "O", "Zn", "O", "Zn", "O", "Zn", "O", "Zn", "O", "Zn", "O", "Zn", "O", "Zn", "O", "Zn", "O", "Zn", "O", "Zn", "O", "Zn", "O", "Zn", "O", "Zn", "O", "Zn", "Zn", "Zn", "Zn", "O", "O", "O", "O", "Zn", "Zn", "O", "Zn", "O", "O", "O", "Zn", "O", "Zn", "O", "Zn", "Zn", "O", "Zn", "O", "O", "Zn", "Zn", "Zn", "O", "O", "Zn", "O", "O", "Zn", "O", "O", "Zn", "Zn", "Zn", "Si", "O", "Si", "Si", "Si", "Si", "Si", "W", "W", "W", "W", "W", "Si", "Si", "Si", "Si", "Si", "Si", "Si", "Si", "Si", "Si", "W", "W", "W", "W", "W", "Si", "Si", "Si", "Si", "Si", "Si", "Si", "Si", "Si", "Si", "W", "W", "W", "W", "W", "Si", "Si", "Si", "Si", "Si", "Si", "Si", "Si", "Si", "Si", "W", "W", "W", "W", "W"], "cartesian_positions_angstrom": [[-8.158, -3.091, -16.532], [-7.512, 0.046, -16.535], [-6.851, 3.216, -16.522], [-12.03, -1.004, -16.504], [-2.954, 1.124, -16.458], [-9.892, 0.353, -15.571], [-5.379, 1.42, -15.546], [-1.467, -0.707, -15.541], [-6.024, -1.662, -15.533], [-10.54, -2.779, -15.494], [-9.067, -4.583, -14.683], [-7.82, 1.733, -14.686], [-3.899, -0.352, -14.603], [-8.403, -1.472, -14.593], [-3.194, 2.784, -14.466], [-5.856, 3.001, -13.734], [-1.808, 0.728, -13.606], [-6.971, -3.349, -13.616], [-10.714, -1.009, -13.567], [-6.777, 0.059, -13.113], [-5.158, -0.183, -12.754], [-10.974, 0.512, -12.624], [-8.083, 2.398, -12.148], [-8.496, -1.855, -12.094], [-4.359, 2.858, -12.013], [-1.418, 0.708, -11.984], [-1.908, 2.653, -11.977], [-7.432, 0.473, -11.661], [-4.92, -0.103, -10.497], [-4.86, -2.09, -10.381], [-11.322, 0.007, -10.292], [-8.165, -2.035, -10.238], [-1.62, -0.052, -10.203], [-4.824, 3.193, -10.213], [-11.364, -1.965, -10.183], [-8.018, -0.064, -9.902], [-3.318, 0.545, -9.462], [-9.688, -4.637, -9.358], [-9.734, 0.61, -9.344], [-6.483, 2.529, -9.356], [-6.476, -2.638, -9.36], [-9.76, -2.677, -9.271], [-6.307, 0.565, -9.235], [-3.249, 2.509, -9.232], [-3.269, -0.038, -7.509], [-6.49, 3.211, -7.522], [-6.476, -2.031, -7.506], [-3.235, 5.188, -7.445], [-9.724, -1.999, -7.454], [-9.738, -0.022, -7.412], [-3.243, 3.213, -7.44], [-6.422, -0.052, -7.363], [-1.641, 0.6, -6.589], [-8.089, 0.599, -6.552], [-11.351, 0.622, -6.536], [-4.815, 0.625, -6.51], [-8.09, 2.58, -6.536], [-4.887, 2.602, -6.517], [-8.093, -2.624, -6.522], [-1.623, 2.577, -6.501], [-4.852, -0.009, -4.631], [-4.859, -1.989, -4.696], [-1.623, 0.01, -4.667], [-4.862, 3.257, -4.681], [-11.338, 0.001, -4.642], [-11.335, -1.978, -4.676], [-8.098, 0.002, -4.644], [-8.095, -1.977, -4.683], [-6.478, -2.605, -3.74], [-9.716, 0.64, -3.74], [-6.478, 2.62, -3.74], [-6.478, 0.64, -3.74], [-3.239, 2.62, -3.74], [-3.239, 0.64, -3.74], [-9.716, -2.605, -3.74], [-9.716, -4.585, -3.74], [-3.239, 0.008, -1.87], [-6.478, 3.253, -1.87], [-9.716, -5.218, -1.87], [-3.239, 3.253, -1.87], [-9.716, 0.008, -1.87], [-9.716, -1.973, -1.87], [-6.478, 0.008, -1.87], [-6.478, -1.973, -1.87], [-4.858, -2.605, -0.935], [-8.097, 0.64, -0.935], [-4.858, 2.62, -0.935], [-4.858, 0.64, -0.935], [-11.336, -2.605, -0.935], [-1.619, 0.64, -0.935], [-8.097, -2.605, -0.935], [-11.336, 0.64, -0.935], [-1.619, 0.008, 0.935], [-4.858, 3.253, 0.935], [-11.336, 0.008, 0.935], [-11.336, -1.973, 0.935], [-8.097, 0.008, 0.935], [-8.097, -1.973, 0.935], [-4.858, 0.008, 0.935], [-4.858, -1.973, 0.935], [-6.478, 2.62, 1.87], [-6.478, 0.64, 1.87], [-3.239, 2.62, 1.87], [-3.239, 0.64, 1.87], [-9.716, -2.605, 1.87], [-9.716, -4.585, 1.87], [-6.478, -2.605, 1.87], [-9.716, 0.64, 1.87], [-9.716, -5.218, 3.74], [-3.239, 3.253, 3.74], [-9.716, 0.008, 3.74], [-9.716, -1.973, 3.74], [-6.478, 0.008, 3.74], [-6.478, -1.973, 3.74], [-3.239, 0.008, 3.74], [-6.478, 3.253, 3.74], [-4.866, 2.615, 4.642], [-4.855, 0.634, 4.682], [-11.33, -2.622, 4.629], [-1.623, 0.626, 4.693], [-8.097, -2.606, 4.653], [-11.338, 0.64, 4.681], [-4.854, -2.606, 4.664], [-8.098, 0.639, 4.685], [-4.855, -0.016, 6.525], [-11.362, -0.013, 6.53], [-8.096, 0.004, 6.54], [-1.623, -0.006, 6.554], [-11.306, -1.99, 6.499], [-4.884, 3.242, 6.52], [-8.079, -1.977, 6.537], [-4.834, -1.996, 6.564], [-3.232, 2.57, 7.319], [-6.472, -2.663, 7.418], [-6.463, 0.654, 7.466], [-9.7, -2.609, 7.437], [-9.726, -4.581, 7.493], [-9.737, 0.582, 7.499], [-3.255, 0.59, 7.537], [-6.456, 2.634, 7.512], [-3.197, 3.311, 9.106], [-6.417, -0.064, 9.266], [-6.425, -2.028, 9.291], [-9.774, -0.078, 9.342], [-0.012, 0.036, 9.353], [-9.689, -2.074, 9.365], [-3.311, 0.01, 9.411], [-6.416, 3.253, 9.476], [-8.074, 0.545, 10.151], [-1.662, 2.64, 10.164], [-8.072, 2.507, 10.17], [-4.653, 2.698, 10.228], [-1.658, 0.605, 10.342], [-4.944, 0.72, 10.37], [-8.062, -2.625, 10.353], [-11.356, 0.55, 10.384], [-3.022, 2.848, 11.627], [-7.942, -0.164, 11.916], [-9.681, -1.197, 12.148], [-5.39, -2.78, 12.17], [-1.962, 0.534, 12.214], [-5.528, 0.768, 12.228], [-11.277, -0.004, 12.256], [-7.025, -2.323, 12.52], [-5.11, 2.659, 13.036], [-3.425, 2.678, 13.216], [-9.377, -1.692, 13.725], [-8.367, 1.708, 13.73], [-9.806, -4.715, 13.863], [-4.419, -0.506, 13.859], [-6.998, -0.243, 14.514], [-7.699, -3.355, 14.667], [-2.479, 0.81, 14.768], [-6.356, 2.881, 14.778], [-11.605, -1.253, 14.828], [-9.454, 0.047, 15.581], [-4.273, 4.21, 15.68], [-5.52, -2.002, 15.66], [-4.887, 1.095, 15.687], [-10.126, -3.086, 15.71], [-7.951, -1.704, 16.58], [-7.314, 1.387, 16.588], [-2.792, 2.462, 16.668], [-3.42, -0.681, 16.667], [-11.849, 0.378, 16.685], [-1.309, 0.654, 17.693], [-10.36, -1.429, 17.677], [-5.859, -0.392, 17.643], [-5.206, 2.734, 17.693], [-9.728, 1.698, 17.626], [-3.721, 0.94, 18.658], [-3.076, 4.069, 18.655], [-8.262, -0.11, 18.622], [-4.378, -2.205, 18.639], [-8.898, -3.234, 18.641], [-6.115, 1.252, 19.622], [-2.228, -0.839, 19.633], [-10.637, 0.221, 19.619], [-6.76, -1.883, 19.61], [-1.57, 2.309, 19.63], [-9.814, -4.725, 20.625], [-9.171, -1.591, 20.615], [-4.648, -0.554, 20.611], [-3.99, 2.587, 20.625], [-8.531, 1.538, 20.609], [-2.512, 0.786, 21.62], [-11.582, -1.308, 21.619], [-7.057, -0.271, 21.611], [-6.405, 2.87, 21.617], [-7.698, -3.398, 21.614], [-4.903, 1.102, 22.594], [-4.256, 4.238, 22.597], [-9.438, 0.055, 22.604], [-5.557, -2.041, 22.592], [-10.076, -3.071, 22.603], [-11.842, 0.336, 23.587], [-7.98, -1.752, 23.567], [-3.439, -0.702, 23.551], [-2.778, 2.437, 23.569], [-7.323, 1.377, 23.563]]}, "structure_relaxed_in_r2scan": {"lattice_angstrom": [[-3.239, 5.226, 0.0], [-9.716, -5.226, 0.0], [2.345, 2.661, 41.098]], "species": ["Si", "Si", "Si", "Si", "Si", "Si", "Si", "Si", "Si", "Si", "W", "W", "W", "W", "W", "Si", "Si", "Si", "Si", "Si", "O", "O", "Zn", "Zn", "Zn", "O", "Zn", "O", "Zn", "O", "Zn", "O", "Zn", "O", "O", "Zn", "O", "O", "O", "Zn", "Zn", "Zn", "O", "Zn", "Zn", "O", "O", "Zn", "O", "Zn", "O", "Zn", "O", "O", "O", "O", "Zn", "Zn", "Zn", "Zn", "Zn", "O", "Zn", "O", "Zn", "O", "Zn", "O", "Zn", "O", "Zn", "O", "Zn", "O", "Zn", "O", "Zn", "O", "Zn", "O", "Zn", "O", "Zn", "O", "Zn", "O", "Zn", "O", "Zn", "O", "Zn", "O", "Zn", "O", "Zn", "O", "Zn", "O", "Zn", "O", "Zn", "O", "Zn", "O", "Zn", "O", "Zn", "O", "Zn", "O", "Zn", "O", "Zn", "O", "Zn", "O", "Zn", "O", "Zn", "O", "Zn", "O", "Zn", "O", "Zn", "Zn", "Zn", "Zn", "O", "O", "O", "O", "Zn", "Zn", "O", "Zn", "O", "O", "O", "Zn", "O", "Zn", "O", "Zn", "Zn", "O", "Zn", "O", "O", "Zn", "Zn", "Zn", "O", "O", "Zn", "O", "O", "Zn", "O", "O", "Zn", "Zn", "Zn", "Si", "O", "Si", "Si", "Si", "Si", "Si", "W", "W", "W", "W", "W", "Si", "Si", "Si", "Si", "Si", "Si", "Si", "Si", "Si", "Si", "W", "W", "W", "W", "W", "Si", "Si", "Si", "Si", "Si", "Si", "Si", "Si", "Si", "Si", "W", "W", "W", "W", "W", "Si", "Si", "Si", "Si", "Si", "Si", "Si", "Si", "Si", "Si", "W", "W", "W", "W", "W"], "cartesian_positions_angstrom": [[-8.151, -3.076, -16.504], [-7.506, 0.056, -16.502], [-6.851, 3.237, -16.489], [-12.032, -0.981, -16.495], [-2.959, 1.134, -16.441], [-9.889, 0.367, -15.52], [-5.406, 1.407, -15.508], [-1.477, -0.711, -15.474], [-6.029, -1.655, -15.475], [-10.556, -2.777, -15.44], [-9.076, -4.582, -14.679], [-7.825, 1.732, -14.661], [-3.908, -0.329, -14.586], [-8.417, -1.462, -14.565], [-3.197, 2.794, -14.414], [-5.904, 3.021, -13.684], [-1.843, 0.767, -13.602], [-6.981, -3.346, -13.602], [-10.732, -0.954, -13.587], [-6.779, 0.06, -13.105], [-5.193, -0.164, -12.63], [-10.939, 0.478, -12.49], [-8.082, 2.384, -12.144], [-8.484, -1.813, -12.069], [-4.373, 2.899, -12.002], [-1.313, 0.76, -12.014], [-1.941, 2.684, -11.984], [-7.529, 0.392, -11.663], [-4.914, -0.097, -10.562], [-4.845, -2.093, -10.359], [-11.305, 0.078, -10.436], [-8.153, -2.026, -10.199], [-1.606, -0.004, -10.255], [-4.82, 3.246, -10.186], [-11.338, -1.919, -10.19], [-8.02, -0.048, -9.871], [-3.311, 0.576, -9.485], [-9.661, -4.622, -9.378], [-9.745, 0.616, -9.328], [-6.468, 2.542, -9.365], [-6.463, -2.636, -9.36], [-9.762, -2.663, -9.276], [-6.285, 0.579, -9.245], [-3.223, 2.548, -9.267], [-3.267, -0.021, -7.56], [-6.486, 3.226, -7.507], [-6.47, -2.019, -7.486], [-3.22, 5.194, -7.499], [-9.724, -1.994, -7.435], [-9.749, -0.018, -7.438], [-3.234, 3.217, -7.442], [-6.406, -0.042, -7.392], [-1.632, 0.596, -6.602], [-8.084, 0.601, -6.559], [-11.354, 0.627, -6.528], [-4.803, 0.634, -6.512], [-8.084, 2.583, -6.545], [-4.879, 2.614, -6.532], [-8.091, -2.619, -6.529], [-1.621, 2.573, -6.51], [-4.85, -0.007, -4.652], [-4.859, -1.988, -4.685], [-1.623, 0.012, -4.695], [-4.861, 3.258, -4.672], [-11.339, -0.001, -4.658], [-11.335, -1.982, -4.666], [-8.098, 0.005, -4.666], [-8.095, -1.974, -4.67], [-6.478, -2.605, -3.74], [-9.716, 0.64, -3.74], [-6.478, 2.62, -3.74], [-6.478, 0.64, -3.74], [-3.239, 2.62, -3.74], [-3.239, 0.64, -3.74], [-9.716, -2.605, -3.74], [-9.716, -4.585, -3.74], [-3.239, 0.008, -1.87], [-6.478, 3.253, -1.87], [-9.716, -5.218, -1.87], [-3.239, 3.253, -1.87], [-9.716, 0.008, -1.87], [-9.716, -1.973, -1.87], [-6.478, 0.008, -1.87], [-6.478, -1.973, -1.87], [-4.858, -2.605, -0.935], [-8.097, 0.64, -0.935], [-4.858, 2.62, -0.935], [-4.858, 0.64, -0.935], [-11.336, -2.605, -0.935], [-1.619, 0.64, -0.935], [-8.097, -2.605, -0.935], [-11.336, 0.64, -0.935], [-1.619, 0.008, 0.935], [-4.858, 3.253, 0.935], [-11.336, 0.008, 0.935], [-11.336, -1.973, 0.935], [-8.097, 0.008, 0.935], [-8.097, -1.973, 0.935], [-4.858, 0.008, 0.935], [-4.858, -1.973, 0.935], [-6.478, 2.62, 1.87], [-6.478, 0.64, 1.87], [-3.239, 2.62, 1.87], [-3.239, 0.64, 1.87], [-9.716, -2.605, 1.87], [-9.716, -4.585, 1.87], [-6.478, -2.605, 1.87], [-9.716, 0.64, 1.87], [-9.716, -5.218, 3.74], [-3.239, 3.253, 3.74], [-9.716, 0.008, 3.74], [-9.716, -1.973, 3.74], [-6.478, 0.008, 3.74], [-6.478, -1.973, 3.74], [-3.239, 0.008, 3.74], [-6.478, 3.253, 3.74], [-4.866, 2.616, 4.66], [-4.854, 0.634, 4.675], [-11.33, -2.626, 4.642], [-1.624, 0.622, 4.69], [-8.098, -2.608, 4.665], [-11.338, 0.639, 4.671], [-4.852, -2.608, 4.677], [-8.098, 0.637, 4.678], [-4.851, -0.017, 6.532], [-11.365, -0.018, 6.532], [-8.091, 0.004, 6.549], [-1.627, -0.007, 6.569], [-11.312, -1.994, 6.5], [-4.883, 3.242, 6.525], [-8.077, -1.977, 6.534], [-4.826, -1.996, 6.559], [-3.235, 2.568, 7.354], [-6.468, -2.669, 7.429], [-6.458, 0.658, 7.454], [-9.7, -2.607, 7.452], [-9.724, -4.576, 7.476], [-9.738, 0.579, 7.479], [-3.258, 0.588, 7.543], [-6.452, 2.638, 7.544], [-3.199, 3.316, 9.128], [-6.405, -0.068, 9.268], [-6.404, -2.029, 9.277], [-9.78, -0.062, 9.351], [-0.012, 0.039, 9.36], [-9.687, -2.06, 9.36], [-3.317, 0.005, 9.446], [-6.403, 3.248, 9.488], [-8.07, 0.547, 10.114], [-1.646, 2.66, 10.185], [-8.065, 2.506, 10.196], [-4.644, 2.678, 10.277], [-1.648, 0.603, 10.318], [-4.957, 0.707, 10.392], [-8.056, -2.613, 10.356], [-11.358, 0.574, 10.363], [-3.0, 2.657, 11.625], [-7.94, -0.234, 11.865], [-9.736, -1.151, 12.151], [-5.432, -2.813, 12.133], [-1.991, 0.623, 12.203], [-5.606, 0.825, 12.284], [-11.258, 0.107, 12.305], [-7.049, -2.365, 12.54], [-5.113, 2.715, 12.948], [-3.451, 2.704, 13.226], [-9.348, -1.612, 13.734], [-8.328, 1.733, 13.712], [-9.833, -4.742, 13.894], [-4.424, -0.52, 13.862], [-7.027, -0.247, 14.454], [-7.707, -3.339, 14.686], [-2.507, 0.835, 14.761], [-6.369, 2.889, 14.791], [-11.613, -1.24, 14.806], [-9.469, 0.074, 15.574], [-4.307, 4.223, 15.662], [-5.555, -1.995, 15.657], [-4.878, 1.128, 15.694], [-10.144, -3.056, 15.689], [-7.968, -1.699, 16.586], [-7.324, 1.399, 16.611], [-2.81, 2.467, 16.657], [-3.445, -0.689, 16.657], [-11.875, 0.374, 16.672], [-1.316, 0.667, 17.676], [-10.36, -1.407, 17.66], [-5.86, -0.381, 17.634], [-5.209, 2.744, 17.697], [-9.74, 1.705, 17.614], [-3.72, 0.952, 18.66], [-3.073, 4.091, 18.654], [-8.261, -0.092, 18.627], [-4.374, -2.191, 18.648], [-8.903, -3.214, 18.641], [-6.114, 1.258, 19.623], [-2.221, -0.829, 19.631], [-10.64, 0.225, 19.621], [-6.758, -1.876, 19.604], [-1.567, 2.318, 19.629], [-9.803, -4.71, 20.631], [-9.161, -1.58, 20.618], [-4.638, -0.543, 20.613], [-3.975, 2.599, 20.627], [-8.52, 1.548, 20.612], [-2.496, 0.802, 21.629], [-11.564, -1.287, 21.631], [-7.039, -0.253, 21.622], [-6.39, 2.888, 21.629], [-7.682, -3.379, 21.627], [-4.883, 1.106, 22.601], [-4.236, 4.25, 22.605], [-9.419, 0.06, 22.606], [-5.538, -2.035, 22.592], [-10.058, -3.058, 22.61], [-11.811, 0.352, 23.608], [-7.95, -1.736, 23.585], [-3.406, -0.69, 23.571], [-2.753, 2.448, 23.57], [-7.294, 1.39, 23.585]]}}], "notes_on_the_results": {"notes": ["at electron barriers under 0.37 eV the Fermi level is inside r²SCAN's own conduction band, whose electrons may hold the barrier up", "the search could add or remove atoms at the chemical potentials given, as if from a reservoir, and the interface energy includes what that gained; had the two crystals been their only source, with pure elements left over, the same cells would give 1.87 J/m², or less if those elements reacted in turn"]}, "run_times": ["structure search with the learned potential PET-MAD, 2 runs (200 to 220 atoms): 1,251 to 1,475 s each on 16 vCPUs (AMD EPYC).", "r²SCAN relaxation in our DFT code, 2 runs (200 to 220 atoms): 273 to 716 s each on 16 vCPUs (AMD EPYC).", "r²SCAN single point in our DFT code (200 atoms): 1,142 s on 16 vCPUs (AMD EPYC).", "r²SCAN single point in our DFT code (220 atoms): 211 s on 16 vCPUs (AMD EPYC)."]}